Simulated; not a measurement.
{"formula": "LiGeF3", "space_group": "R-3", "property": "orbital make-up of the electronic states", "method": {"name": "r²SCAN+rVV10, with Löwdin's projections of the states", "program": "our DFT code", "known_error": "In our tests on 61 crystals, our DFT code and VASP agreed within 0.05 eV on a centre and 1 point on a share nine times in ten, but another choice of orbitals often changes a share by 10 to 60% of itself, and typically moves a centre by 0.1 eV, or by 0.3 for an early metal's d and 0.7 for a metal's p."}, "notes": ["Our DFT code projects the states on free atoms' orbitals, made orthogonal by Löwdin's method, and our own script averages over energy, so counts and shares are approximate.", "A shell's centre is the mean energy of the middle 80% of its filled states, over all its element's atoms, and its marks are the means around their 10% and 90% points. Its count includes its share of the bonds, so a formally empty shell has one too.", "What a shell has below the lowest energy that is counted, as in the 2s bands of N, O and F, is left out, so its count can be short.", "Energies are from the valence-band top, and states are counted down to −12 eV, or −17 for Ge 4s. A shell may have gaps between its marks, so its centre is a mean and needn't be a level. Weight in a distant band can pull a mark far out, and the centre too.", "The shares of the highest filled and the lowest empty state are means over any states that are degenerate with them. Those within 0.3 eV can differ, since a flatter band nearby can outweigh that state.", "The rest of the states lies in shells that aren't named, such as most elements' outer s, or in no orbital, as between the atoms. Most metals' empty p shells aren't projected on, so their neighbours' counts and shares take in part of that weight.", "The remaining notes are on the crystal's structure and ground state.", "The gap of a halide in r²SCAN+rVV10 is typically 25 to 35% too narrow, by our tests."], "values": {"filled_shells": {"Ge 4s": {"electrons_per_atom": 1.5, "centre_eV": -4.35, "lower_mark_eV": -8.5, "upper_mark_eV": -0.5}, "Ge 4p": {"electrons_per_atom": 1.1, "centre_eV": -3.65, "lower_mark_eV": -6.0, "upper_mark_eV": -0.8}, "F 2p": {"electrons_per_atom": 5.6, "centre_eV": -4.51, "lower_mark_eV": -6.7, "upper_mark_eV": -3.2}}, "shares_within_0.3_eV_of_the_valence_band_top_percent": {"Ge 4s": 54, "F 2p": 28, "Ge 4p": 15, "the rest": 3}, "shares_within_0.3_eV_of_the_conduction_band_bottom_percent": {"Ge 4p": 76, "F 2p": 11, "Ge 4s": 1, "the rest": 12}, "shares_of_the_highest_filled_state_percent": {"Ge 4s": 57, "F 2p": 30, "Ge 4p": 12, "the rest": 1}, "shares_of_the_lowest_empty_state_percent": {"Ge 4p": 77, "F 2p": 11, "the rest": 12}}, "structure": {"cell": {"a": 4.804, "c": 20.384}, "sites": [["Li", "6c", 0, 0, 0.167], ["Ge", "6c", 0, 0, 0.3934], ["F", "18f", 0.0014, 0.3213, 0.5557]], "relaxed_in": "r²SCAN+rVV10", "starting_structure": "a calculated one from the Alexandria database"}, "ground_state": {"method": "r²SCAN+rVV10", "program": "our DFT code", "energy_above_hull_meV_per_atom": 66, "magnetic_order": "none"}, "run_times": {"this_property": ["Our DFT code, r²SCAN+rVV10 single point with density of states (10 atoms, 6×6×6 k-mesh, 14×14×14 k-mesh for the density of states): 16 s on 16 vCPUs (AMD EPYC)."]}}